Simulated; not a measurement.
{"formula": "AgMnTeO6", "space_group": "P-31c", "property": "plasma frequency and Fermi velocity", "method": {"name": "r²SCAN", "program": "The DFT code and BoltzTraP2 26.3.1", "known_error": "In our tests on 28 metals, its plasma frequencies missed the measured ones by 13% in the median and were mostly too high, most of all in the magnets Fe and FeSn, at 1.7 and 2.6 times the measured."}, "notes": ["BoltzTraP2 interpolated the bands from 6223 irreducible k-points. The sums over the Fermi surface are at 300 K, without spin–orbit coupling. The plasma frequency is Drude's, unscreened. All electrons are taken to have one mean free path λ, which isn't calculated. Correlations that make electrons heavier are left out.", "These are the figures of the magnetic order that is given, and can change much with that order.", "The remaining notes are on the crystal's structure and ground state.", "Without a U, r²SCAN can turn an insulating oxide or halide with moments into a metal.", "r²SCAN can give a metal moments that are too large, or that the real one lacks, and can choose the wrong order."], "structure": {"cell": {"a": 5.056, "c": 9.537}, "sites": [["Ag", "2b", 0, 0, 0], ["Mn", "2c", "1/3", "2/3", 0.25], ["Te", "2d", "2/3", "1/3", 0.25], ["O", "12i", 0.0061, 0.3739, 0.14]], "relaxed_in": "r²SCAN", "starting_structure": "a calculated one from the Alexandria database"}, "values": {"plasma_frequency_eV": 1.79, "rms_fermi_velocity_1e5_m_per_s": 2.18, "resistivity_times_mean_free_path_1e-16_ohm_m2": 36.5, "lowest_plasma_frequency_eV": 1.44, "highest_plasma_frequency_eV": 2.34, "resistivity_times_mean_free_path_along_best_axis_1e-16_ohm_m2": 22.2, "resistivity_times_mean_free_path_along_worst_axis_1e-16_ohm_m2": 53.8, "spin_polarisation_of_current_percent": 100}, "ground_state": {"method": "r²SCAN", "program": "dft", "energy_above_hull_meV_per_atom": 6, "magnetic_order": "ferrimagnetic"}, "notes_on_the_results": {"notes": ["The plasma frequency is 1.44 eV in the ab plane and 2.34 along c, with a root mean square of 1.79.", "The resistivity times λ is 53.8 × 10⁻¹⁶ Ω m² in the ab plane and 22.2 along c, with a harmonic mean of 36.5.", "The mean plasma frequency is 1.79 eV for the majority spin and 0.00 eV for the minority spin, which add in squares. In these sums the two spins have 0.30 and 0.00 states per eV and atom. With one relaxation time, the current's spin polarisation is 100%, in favour of the majority spin."]}, "run_times": {"this_property": ["r²SCAN single point with band energies, 28 runs (18 atoms, 600 k-points, spin-polarised): from 24 s (bands at 50 k-points) to 68 s (bands at 479 k-points) on 16 vCPUs (AMD EPYC), summing to 22 min.", "BoltzTraP2, band interpolation and Boltzmann transport, 5 runs (18 atoms, 6 bands): from 3 s (50 irreducible k-points) to 30 s (2,242 irreducible k-points) on 4 vCPUs (AMD EPYC), summing to 46 s.", "BoltzTraP2, band interpolation and Boltzmann transport (18 atoms, 6 bands, 6,223 irreducible k-points): 2.8 min on 32 vCPUs (AMD EPYC).", "Together these used 7.4 vCPU-hours."]}}